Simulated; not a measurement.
{"formula": "CaLaMgAl2Si3O12(OH)", "space_group": "P2_1/m", "property": "phonon spectrum", "method": {"name": "harmonic phonons by finite displacements in r²SCAN", "program": "The DFT code for the forces and phonopy 4.13 for the interpolation, with our own scripts for the force constants and sums", "known_error": "In our tests of r²SCAN on insulators without moments, the highest optical frequency at Γ, without any longitudinal shift, was typically 1.3% from the measured one (91 crystals) and the entropy at 298 K 1.2% (62), with nine in ten within about 6 and 4%, but one soft polar mode was 30% too low."}, "notes": ["The force constants are from frozen waves at 8 distinct wavevectors, on a superlattice that is at least 11 Å across.", "The LO–TO splitting is from Born charges and ε∞ found by perturbation theory with r²SCAN.", "The optical frequencies at Γ are without the shift of the longitudinal modes.", "The sums over the modes are given whether or not the crystal survives to each temperature, and leave out anharmonicity and thermal expansion.", "An instability between the calculated wavevectors could be missed, as could a weak one to a uniform strain.", "The Debye temperature is that of a Debye spectrum with the same mean frequency, and can lie far from the usual one, which rests on the sound waves.", "The dispersion's lines are in the reciprocal axes of the conventional cell, and run from Γ up to the wave that doubles the primitive cell. A point with * is interpolated, which is least sure for the lowest branches, and can make a real mode imaginary. At ζ = 0 the longitudinal modes have their shift for that direction. Only the lowest and the highest modes are listed, and … stands for the rest.", "Wavevectors q are in the reciprocal axes of the conventional cell.", "The remaining notes are on the crystal's structure and ground state.", "The gap in r²SCAN is typically 20 to 30% too narrow, by our tests."], "structure": {"cell": {"a": 8.921, "b": 5.667, "c": 10.113, "beta": 114.45}, "sites": [["Ca", "2e", 0.2368, 0.25, 0.348], ["La", "2e", 0.4071, 0.25, 0.0741], ["Mg", "2e", 0.2922, 0.25, 0.711], ["Al", "2a", 0, 0, 0], ["Al", "2c", 0, 0, 0.5], ["H", "2e", 0.0552, 0.25, 0.8183], ["Si", "2e", 0.6643, 0.25, 0.4612], ["Si", "2e", 0.6846, 0.25, 0.7821], ["Si", "2e", 0.8178, 0.25, 0.1815], ["O", "2e", 0.0465, 0.25, 0.6253], ["O", "2e", 0.079, 0.25, 0.9226], ["O", "2e", 0.4884, 0.25, 0.3259], ["O", "2e", 0.535, 0.25, 0.8295], ["O", "2e", 0.6233, 0.25, 0.6058], ["O", "2e", 0.9367, 0.25, 0.0926], ["O", "2e", 0.9565, 0.25, 0.3519], ["O", "4f", 0.2058, 0.5114, 0.1567], ["O", "4f", 0.2347, 0.5071, 0.5352], ["O", "4f", 0.3058, 0.5246, 0.8588]], "relaxed_in": "r²SCAN", "starting_structure": "a calculated one from the Materials Project"}, "values": {"has_imaginary_modes": false, "highest_frequency_cm-1": 3318, "optical_frequencies_at_gamma_cm-1": [53, 89, 112, 112, 118, 121, 125, 130, 131, 152, 158, 161, 165, 171, 174, 181, 185, 192, 195, 200, 216, 228, 229, 231, 235, 243, 255, 266, 269, 272, 282, 282, 283, 288, 290, 293, 293, 301, 303, 312, 314, 317, 317, 323, 328, 330, 339, 340, 342, 347, 355, 357, 365, 367, 369, 384, 385, 388, 405, 405, 405, 413, 414, 417, 418, 434, 438, 451, 455, 463, 467, 481, 493, 494, 499, 500, 503, 509, 515, 526, 530, 531, 543, 556, 562, 577, 580, 582, 583, 590, 599, 604, 612, 618, 630, 630, 660, 665, 681, 683, 722, 844, 850, 873, 881, 891, 900, 904, 908, 913, 916, 918, 923, 931, 932, 943, 965, 969, 977, 1000, 1002, 1044, 1054, 1074, 1076, 1112, 1118, 3302, 3315], "highest_longitudinal_frequency_at_gamma_cm-1": 3318, "frequencies_at_zone_boundary_cm-1": {"q = (0, 0, 1/2)": [47, 66, 70, 73, 91, 104, 108, 116, 116, 121, 130, 136, 137, 142, 146, 161, 165, 178, 184, 194, 194, 198, 216, 221, 224, 229, 232, 233, 246, 258, 264, 269, 273, 274, 279, 284, 284, 292, 293, 299, 301, 303, 306, 315, 320, 324, 328, 329, 331, 334, 344, 352, 352, 353, 361, 367, 370, 372, 376, 390, 392, 399, 400, 405, 407, 413, 429, 433, 434, 438, 445, 445, 461, 463, 482, 498, 500, 502, 514, 518, 520, 532, 532, 537, 542, 543, 550, 556, 571, 575, 575, 587, 598, 601, 611, 618, 627, 631, 637, 665, 671, 676, 697, 725, 847, 849, 879, 879, 896, 901, 902, 910, 910, 912, 923, 932, 938, 945, 956, 960, 969, 976, 1000, 1020, 1036, 1058, 1076, 1112, 1118, 1119, 3315, 3316], "q = (1/2, 0, 1/2)": [55, 84, 86, 93, 106, 108, 108, 108, 119, 123, 127, 132, 136, 138, 155, 159, 170, 180, 186, 193, 202, 202, 216, 221, 228, 235, 237, 239, 242, 253, 263, 264, 267, 267, 270, 282, 283, 285, 292, 301, 303, 310, 312, 316, 322, 322, 324, 324, 328, 332, 342, 347, 347, 352, 354, 363, 365, 368, 380, 390, 392, 403, 408, 412, 413, 418, 428, 430, 440, 442, 445, 450, 462, 466, 470, 479, 496, 507, 509, 512, 529, 534, 537, 542, 542, 548, 560, 567, 570, 575, 581, 589, 592, 602, 607, 618, 622, 630, 631, 665, 676, 681, 687, 714, 847, 847, 878, 881, 900, 904, 906, 909, 912, 912, 918, 923, 932, 939, 947, 967, 982, 988, 990, 1031, 1047, 1049, 1067, 1112, 1115, 1119, 3312, 3312], "q = (1/2, 0, 0)": [56, 74, 84, 85, 98, 105, 109, 110, 119, 122, 131, 146, 146, 150, 157, 163, 170, 179, 183, 191, 198, 201, 215, 221, 226, 233, 234, 237, 240, 248, 253, 265, 266, 269, 276, 281, 284, 294, 295, 296, 296, 311, 314, 317, 318, 320, 323, 325, 332, 333, 335, 343, 347, 355, 356, 362, 374, 379, 385, 392, 396, 406, 407, 409, 412, 419, 424, 426, 436, 441, 450, 452, 460, 462, 466, 493, 494, 500, 507, 514, 516, 529, 538, 544, 544, 544, 546, 563, 580, 581, 587, 587, 593, 599, 601, 603, 618, 632, 653, 657, 665, 676, 694, 725, 842, 850, 874, 885, 896, 901, 902, 910, 911, 913, 923, 924, 932, 941, 950, 969, 980, 986, 1013, 1020, 1048, 1076, 1077, 1080, 1112, 1119, 3302, 3316], "q = (1/2, 1/2, 1/2)": [74, 74, 95, 95, 114, 114, 129, 129, 137, 137, 145, 145, 152, 152, 180, 180, 189, 189, 208, 208, 212, 212, 225, 225, 228, 228, 251, 251, 252, 252, 266, 266, 270, 270, 281, 281, 284, 284, 290, 290, 295, 295, 305, 305, 325, 325, 326, 326, 341, 341, 354, 354, 362, 362, 374, 374, 382, 382, 393, 393, 398, 398, 408, 408, 422, 422, 429, 429, 441, 441, 463, 463, 466, 466, 480, 480, 488, 488, 494, 494, 523, 523, 530, 530, 536, 536, 550, 550, 568, 568, 571, 571, 581, 581, 608, 608, 634, 634, 649, 649, 676, 676, 698, 698, 854, 854, 860, 860, 882, 882, 913, 913, 917, 917, 924, 924, 965, 965, 974, 974, 991, 991, 1010, 1010, 1035, 1035, 1069, 1069, 1126, 1126, 3306, 3306], "q = (1/2, 1/2, 0)": [84, 84, 102, 102, 117, 117, 122, 122, 129, 129, 145, 145, 163, 163, 171, 171, 187, 187, 196, 196, 215, 215, 232, 232, 238, 238, 246, 246, 251, 251, 267, 267, 268, 268, 271, 271, 288, 288, 291, 291, 302, 302, 305, 305, 322, 322, 330, 330, 336, 336, 359, 359, 365, 365, 373, 373, 382, 382, 390, 390, 393, 393, 408, 408, 426, 426, 436, 436, 437, 437, 458, 458, 467, 467, 474, 474, 481, 481, 503, 503, 517, 517, 526, 526, 542, 542, 549, 549, 565, 565, 578, 578, 580, 580, 605, 605, 636, 636, 647, 647, 678, 678, 702, 702, 851, 851, 861, 861, 882, 882, 912, 912, 917, 917, 926, 926, 963, 963, 973, 973, 989, 989, 1004, 1004, 1045, 1045, 1067, 1067, 1127, 1127, 3305, 3305], "q = (0, 1/2, 1/2)": [86, 86, 106, 106, 109, 109, 119, 119, 143, 143, 148, 148, 173, 173, 186, 186, 197, 197, 202, 202, 209, 209, 219, 219, 230, 230, 248, 248, 256, 256, 260, 260, 266, 266, 268, 268, 280, 280, 290, 290, 297, 297, 302, 302, 328, 328, 331, 331, 345, 345, 356, 356, 363, 363, 372, 372, 378, 378, 390, 390, 396, 396, 409, 409, 426, 426, 436, 436, 446, 446, 452, 452, 475, 475, 484, 484, 488, 488, 493, 493, 512, 512, 523, 523, 536, 536, 543, 543, 571, 571, 574, 574, 580, 580, 612, 612, 633, 633, 650, 650, 676, 676, 698, 698, 853, 853, 860, 860, 884, 884, 915, 915, 923, 923, 926, 926, 963, 963, 975, 975, 982, 982, 1011, 1011, 1036, 1036, 1068, 1068, 1128, 1128, 3307, 3307], "q = (0, 1/2, 0)": [89, 89, 102, 102, 108, 108, 131, 131, 140, 140, 151, 151, 166, 166, 176, 176, 195, 195, 208, 208, 216, 216, 223, 223, 238, 238, 239, 239, 244, 244, 252, 252, 268, 268, 275, 275, 277, 277, 293, 293, 301, 301, 309, 309, 321, 321, 334, 334, 339, 339, 356, 356, 366, 366, 372, 372, 381, 381, 398, 398, 401, 401, 414, 414, 419, 419, 429, 429, 437, 437, 452, 452, 471, 471, 478, 478, 488, 488, 497, 497, 511, 511, 534, 534, 541, 541, 547, 547, 562, 562, 573, 573, 585, 585, 607, 607, 630, 630, 646, 646, 679, 679, 700, 700, 851, 851, 862, 862, 884, 884, 912, 912, 918, 918, 939, 939, 960, 960, 971, 971, 989, 989, 1004, 1004, 1038, 1038, 1065, 1065, 1129, 1129, 3305, 3305]}, "dispersion_cm-1": {"(ζ, 0, 0)": {"ζ = 0": [0, 0, 0, 53, 89, 112, 113, 120, 121, 125, 131, 140, 152, 161, 162, 165, 174, "…", 1080, 1112, 1118, 3302, 3315], "ζ = 1/4*": [42, 46, 65, 82, 87, 108, 110, 112, 120, 130, 132, 132, 150, 151, 159, "…", 1080, 1112, 1118, 3302, 3315], "ζ = 1/2": [56, 74, 84, 85, 98, 105, 109, 110, 119, 122, 131, 146, 146, 150, 157, "…", 1080, 1112, 1119, 3302, 3316]}, "(0, ζ, 0)": {"ζ = 0": [0, 0, 0, 67, 89, 112, 118, 121, 125, 130, 131, 138, 152, 158, 163, 165, 171, "…", 1076, 1112, 1132, 3302, 3315], "ζ = 1/4*": [57, 69, 78, 101, 104, 117, 119, 121, 122, 128, 148, 149, 154, 155, 168, "…", 1070, 1119, 1133, 3303, 3311], "ζ = 1/2": [89, 89, 102, 102, 108, 108, 131, 131, 140, 140, 151, 151, 166, 166, 176, 176, 195, 195, 208, 208, 216, 216, 223, 223, 238, 238, 239, 239, 244, 244, "…", 1004, 1004, 1038, 1038, 1065, 1065, 1129, 1129, 3305, 3305]}, "(0, 0, ζ)": {"ζ = 0": [0, 0, 0, 53, 89, 112, 113, 120, 121, 125, 130, 131, 152, 161, 161, 165, 174, "…", 1112, 1118, 1120, 3315, 3317], "ζ = 1/4*": [34, 36, 57, 71, 89, 102, 112, 114, 118, 128, 129, 130, 134, 150, 160, "…", 1112, 1118, 1120, 3315, 3317], "ζ = 1/2": [47, 66, 70, 73, 91, 104, 108, 116, 116, 121, 130, 136, 137, 142, 146, "…", 1112, 1118, 1119, 3315, 3316]}}, "density_of_states": {"bin_width_cm-1": 200, "percent_of_modes": [15, 32, 24, 8, 14, 6, 0, 0, 0, 0, 0, 0, 0, 0, 0, 0, 2]}, "mean_frequency_cm-1": 527, "mean_frequency_by_element_cm-1": {"Ca": 207, "La": 127, "Mg": 323, "Al": 426, "H": 1715, "Si": 597, "O": 506}, "debye_temperature_of_the_mean_frequency_K": 1011, "widest_gap_cm-1": 2169, "branch_groups": [{"branches": 104, "range_cm-1": [0, 733], "kinetic_energy_percent": {"O": 60, "Al": 11, "Si": 11}}, {"branches": 26, "range_cm-1": [842, 1133], "kinetic_energy_percent": {"O": 60, "Si": 25, "H": 14}}, {"branches": 2, "range_cm-1": [3302, 3318], "kinetic_energy_percent": {"H": 94}}], "zero_point_energy_meV_per_atom": 98.1, "vibrational_free_energy_meV_per_atom": {"50 K": 98, "100 K": 97, "200 K": 91, "298 K": 80, "600 K": 14, "1000 K": -125}, "vibrational_entropy_J_per_K_mol_atoms": {"50 K": 0.6, "100 K": 2.7, "200 K": 8.5, "298 K": 14.1, "600 K": 27.4, "1000 K": 38.9}, "isochoric_heat_capacity_J_per_K_mol_atoms": {"50 K": 1.5, "100 K": 5.2, "200 K": 11.8, "298 K": 16.0, "600 K": 21.5, "1000 K": 23.4}, "isochoric_specific_heat_at_298_K_J_per_g_K": 0.64, "mean_on_site_force_constant_N_per_m": {"Ca": 125, "La": 181, "Mg": 173, "Al": 337, "H": 244, "Si": 745, "O": 319}, "rms_displacement_along_one_axis_at_298_K_Å": {"Ca": 0.089, "La": 0.074, "Mg": 0.073, "Al": 0.062, "H": 0.129, "Si": 0.058, "O": 0.078}, "rms_displacement_along_one_axis_at_0_K_Å": {"Ca": 0.05, "La": 0.034, "Mg": 0.05, "Al": 0.043, "H": 0.12, "Si": 0.039, "O": 0.054}, "rms_displacement_by_axis_at_298_K_Å": {"Ca": {"a": 0.092, "b": 0.089, "c": 0.07}, "La": {"a": 0.07, "b": 0.085, "c": 0.067}, "Mg": {"a": 0.07, "b": 0.079, "c": 0.076}, "Al": {"a": 0.064, "b": 0.056, "c": 0.067}, "H": {"a": 0.141, "b": 0.136, "c": 0.103}, "Si": {"a": 0.058, "b": 0.059, "c": 0.059}, "O": {"a": 0.076, "b": 0.08, "c": 0.078}}}, "ground_state": {"method": "r²SCAN", "program": "dft", "energy_above_hull_meV_per_atom": 0, "magnetic_order": "none"}, "notes_on_the_results": {"notes": ["The zone's boundary is listed only where a wave doubles the cell. The softest mode there has 87% of its kinetic energy on La and 10% on O, and moves the atoms mostly along b. La moves furthest."]}, "run_times": {"this_property": ["r²SCAN single point, 344 runs: from 13 s (44 atoms, 32 k-points) to 53 s (88 atoms, 16 k-points) on 16 vCPUs, summing to 2.6 h.", "r²SCAN DFPT permittivity and Born charges with their ground state (44 atoms, 24 k-points, further k-points of its own for the field's response): 28 s on 16 vCPUs (AMD EPYC).", "phonopy, phonon spectrum and thermal properties from given force constants (44 atoms): 37 s on 4 vCPUs (Intel Xeon).", "phonopy, phonon density of states from given force constants (44 atoms): 5 s on 4 vCPUs (Intel Xeon).", "phonopy, phonon dispersion from given force constants (44 atoms): 3 s on 4 vCPUs (Intel Xeon).", "Together these used 42 vCPU-hours."]}}